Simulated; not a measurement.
{"formula": "K2CaPuO6", "space_group": "Fm-3m", "property": "band gap", "method": {"name": "HSE06, without phonons or spin–orbit coupling, but for the values that name the coupling", "program": "dft", "known_error": "In our three tests on gaps that end in an empty f level, HSE06 without spin–orbit coupling lay 0 to 1.1 eV above the measured optical gap."}, "notes": ["The change that spin–orbit coupling makes to the gap is from HSE06 made self-consistent with it.", "Coordinates of k are in the reciprocal axes of the conventional cell.", "The remaining notes are on the crystal's structure and ground state.", "The ground state's two gaps alone don't show whether spin–orbit coupling has inverted the bands."], "structure": {"cell": {"a": 8.531}, "sites": [["K", "8c", 0.25, 0.25, 0.25], ["Ca", "4a", 0, 0, 0], ["Pu", "4b", 0.5, 0.5, 0.5], ["O", "24e", 0.2706, 0, 0]], "relaxed_in": "r²SCAN", "starting_structure": "a calculated one from the Alexandria database"}, "values": {"band_gap_eV": 2.45, "gap_type": "direct", "valence_top_at": "Γ", "conduction_bottom_at": "Γ", "least_direct_gap_eV": 2.45, "band_gap_with_spin_orbit_eV": 2.09, "gap_type_with_spin_orbit": "indirect, but nearly direct", "least_direct_gap_with_spin_orbit_eV": 2.1}, "ground_state": {"method": "r²SCAN", "program": "dft", "energy_above_hull_meV_per_atom": 45, "band_gap_eV": 0.66, "band_gap_with_spin_orbit_eV": 0.37, "magnetic_order": "none"}, "notes_on_the_results": {"notes": ["The valence bands are as high at a point near k = (0.4, 0.4, 0), to within 0.01 eV."]}, "run_times": {"this_property": ["HSE06 single point with band energies (10 atoms, 5×5×5 k-mesh, bands at 4 k-points): 56 s on 16 vCPUs (Intel Xeon).", "HSE06+SOC single point with band energies (10 atoms, 5×5×5 k-mesh, bands at 2 k-points): 1.8 min on 16 vCPUs (AMD EPYC).", "Together these used 44 vCPU-minutes."]}}